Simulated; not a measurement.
{"formula": "Sr4V2O9", "space_group": "P-3c1", "property": "vacancy", "of": {"defect": "V vacancy", "charge": 0}, "method": {"name": "r²SCAN supercell, relaxed in a fixed cell", "program": "dft", "known_error": "In 25 pure metals the vacancy's energy was 0.3 eV from the measured one on average and up to 1.1 eV off, and five vacancies other than O's in compounds with a gap were 0.2 to 1.1 eV too low; no alloy or metallic compound was checked, and of magnetic compounds only two oxides, whose O vacancies were 0.3 and 0.9 eV too high."}, "notes": ["Only the neutral defect was calculated, though in a crystal with a gap a charged one may cost less.", "The remaining notes are on the crystal's structure and ground state.", "In our tests on thirteen oxides of pentavalent V, the gap in r²SCAN was from 13% narrower than the measured one to 30% wider, and more often wider."], "structure": {"cell": {"a": 5.773, "c": 14.731}, "sites": [["Sr", "4d", "1/3", "2/3", 0.035], ["Sr", "4d", "1/3", "2/3", 0.2995], ["V", "4c", 0, 0, 0.1499], ["O", "6f", 0.243, 0, 0.25], ["O", "12g", 0.0472, 0.2957, 0.9062]], "relaxed_in": "r²SCAN", "starting_structure": "a guess, made by putting other elements into a known structure and scaling its cell"}, "values": {"formation_energy_with_its_atom_put_in_its_element_eV": null, "element_as": null, "change_of_net_moment_muB": null}, "ground_state": {"method": "r²SCAN", "program": "dft", "energy_above_hull_meV_per_atom": 233, "magnetic_order": "none"}, "notes_on_the_results": {"notes": ["Its energy isn't settled. Of the 57 atoms over 5.0 Å away, it moves 37 by more than the 0.5 Å that is allowed. The largest such move is O's 1.48 Å, so the supercell may be too small for it, or the crystal unstable. The crystal itself has a lower form, into which the defect lets it relax. With the atom put back, the supercell of 90 atoms relaxes to 100 meV per atom under the crystal, or 9.00 eV in all. There O has moved furthest, by 1.90 Å, and to within 0.1 Å the space group is P31c. It changes the moments of atoms over 5.0 Å away by up to 0.6 μB, so either its own holes or electrons have settled far from it, or the whole supercell has turned magnetic. In a supercell of 90 atoms that repeats every 10.0 Å, the calculation gave 11.88 eV for the vacancy, against bcc V (space group Im-3m). The vacancy is set against the supercell relaxed without it, which lies 9.00 eV under the undistorted crystal. The cell's net moment changed by 1.00 μB. A lone vacancy's energy in this crystal may be very different, so nothing here counts as a value. A learned potential (PET-OMat) gave DFT its first guess. Eight further starting structures for DFT had a new bond or two between the vacancy's anions, or one anion moved into the empty site. Those gave no clearly lower form."]}, "run_times": {"this_property": ["The learned potential PET-OMat, relaxations of a supercell with a vacancy (89 atoms, 1 defect position): 3.2 min on 16 vCPUs (AMD EPYC).", "r²SCAN relaxation in a fixed cell, 21 runs (2×2×2 k-mesh): from 79 s (89 atoms, 18 steps) to 5.4 min (89 atoms, spin-polarised, 19 steps) on 16 vCPUs (AMD EPYC), summing to 65 min.", "r²SCAN single point, 23 runs: from 42 s to 2.3 min (both of those: 89 atoms, 2×2×2 k-mesh, spin-polarised) on 16 vCPUs (AMD EPYC), summing to 27 min.", "r²SCAN single point, 2 runs (30 atoms): 14 s (24 k-points) and 18 s (54 k-points) on 4 vCPUs (AMD EPYC).", "Together these used 25 vCPU-hours.", "Its runs, timed or not, include those on the perfect crystal, but not any shared ones behind its element's energy."]}}